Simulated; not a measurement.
{"property": "formation energy and charge levels of a defect in a 2D semiconductor or insulator", "host": "monolayer HfS₂ (1T)", "formula": "HfS2", "defect": "the atoms of CN on a site of S", "symbol": "CN_S", "series": ["Groups on a site of S, in monolayer HfS₂, with what is put in changing", "Monolayers with CN on the site of an anion, with the host changing"], "method": "Plane-wave PAW DFT in our DFT code, on a free-standing monolayer that repeats only in its plane, with no symmetry and no vibrations. r²SCAN+rVV10 made 80 rough relaxations in a cell of 36 sites at one k-point, from different sites, remade bonds, random moves and net spins, and from the lowest neutral shapes among 120 relaxations in a learned potential. The search had no starts from the learned potential PET-MAD. In 3,051 other cases its starts gave a neutral form over 0.1 eV (4% of a typical gap) below the other first starts' in 1.0%, and such a form of another defect in 2.4%. That test covered only neutral states. r²SCAN+rVV10 relaxed the lowest few at each charge in the main cell of 108 sites at Γ, and HSE06, which has no dispersion here, relaxed the lowest few of those, and each charge's shape at the next. r²SCAN+rVV10 also tried HSE06's lowest. rev-vdW-DF2 relaxed only r²SCAN+rVV10's lowest, or failing that HSE06's. Each of these three functionals has its own lattice, which is held. Forces were brought under 0.025 eV/Å. The charges from −2 to +2 were tried. The screened hybrid is a single point on HSE06's structure. It is r²SCAN with a share of exact exchange that follows the sheet's calculated screening, from 10% at short range to 100% at long range. Spin–orbit coupling is only in the values that name it, which are single points with any moment along the normal. Each listed charge's lowest state in the main cell was tested by our DFT code's search for lower electronic states. A charged cell is corrected to a lone defect by our own form of the dielectric-slab correction (after Komsa and others, Phys. Rev. X 4, 031044), with r²SCAN+rVV10's static polarisabilities and the far atoms' potentials.", "lab_check_and_known_error": "This kind missed its lab check for levels, sites and ionisation energies, and passed it for the type of doping. The levels were measured by tunnelling in Mo and W dichalcogenides on substrates, while these sheets are free, and are themselves uncertain by 0.1 to 0.35 eV. With spin–orbit shifts added, HSE06's one-electron levels missed 21 measured depths by 0.30 eV on average (14% of the gap, against a mark of 10%), mostly by being shallower, and ordered 87% of clearly different pairs rightly. Its charge transition levels missed 12 by 0.29 eV (15%), the screened hybrid's by 0.27 (14%), and both ordered only 55% rightly. HSE06 had the measured type of doping in 24 of 26 cases, and the site, shape or spin in 10 of 14, some of them measured on thicker crystals, and two hosts' ionisation energies missed by 3% on average. Before doubtful measurements were set aside those were 25 of 29, 10 of 15 and, for three hosts, 6%. No formation energy was checked against a measurement. In r²SCAN+rVV10, and mostly in Mo and W dichalcogenides, a cell about twice as large moved formation energies and levels by 0.02 eV on average (under 1% of the mean energy or gap), though a shallow carrier's can move by 0.2. In that functional VASP repeated 49 formation energies to 0.02 eV on average (0.7% of their mean size), and 99 levels to under 0.01 eV (0.3% of the gap). In 59 cases from across this kind, a search with three times the starts found an HSE06 state that was over 0.1 eV lower (4% of a typical gap) at 10 of 195 charges, by up to 0.85 eV, though at none in a Mo or W dichalcogenide.", "definitions": "A defect counts as named while its guests stay near their sites and no other atom leaves its own by most of a bond. Other defects of the same atoms, such as swaps, weren't searched in full. Charge transition levels are thermodynamic, between the lowest shapes and spins found at each charge, and include the weakly screened energy of charging a sheet in vacuum. Of the band gaps, only the screened hybrid's and G₀W₀'s have that energy too, so a level just beyond another method's edge (a negative depth) can be inside a free sheet's gap. The screened hybrid's depths can be a few tenths of an eV too large, as its gap is mostly wider than G₀W₀'s and lacks spin–orbit coupling. A substrate or a dielectric would narrow the gap, and make donors and acceptors shallower. A carrier spreads over the cell if its mean weight on the outer half of the atoms is over 60% of that on all. A charge that is only such a carrier isn't counted, and a method that doesn't hold a charge has no value for its levels. A defect that is positive at mid-gap acts as a donor, and one that is negative as an acceptor, while a neutral one may still be a deep trap. There two charges are given where a level lies within 0.1 eV, and a neutral defect's spread carrier counts as given up. The screening length is 2π times the in-plane polarisability. One-electron levels are Kohn–Sham eigenvalues above that method's valence band, aligned by the far atoms with no charge correction. They're among the ten bands on either side of the last filled one, less those that spread over the cell. Without spin or spin–orbit coupling each holds two electrons. HSE06's solid reservoirs have r²SCAN+rVV10's cells, which are scaled to its own minimum unless they hold layers, chains or molecules. In a limit that is rich in one of the host's elements, the monolayer sets the other's, and no further compound is considered. A method in which the monolayer is unstable against its elements has no such limits. Heights count from the bent sheet, and nearest atoms are in Å from the defect's middle, with z along the normal. Moments are Hirshfeld's. A small v is a vacancy.", "notes": ["At the charge +2, r²SCAN+rVV10 didn't hold a further hole at the defect."], "host_values": {"lattice_constants_Å": {"HSE06": [3.649], "r²SCAN+rVV10": [3.633], "rev-vdW-DF2": [3.629]}, "bonds_in_HSE06_Å": {"Hf–S": [2.55]}, "band_gap_eV": {"HSE06": 2.18, "screened hybrid": 3.05, "r²SCAN+rVV10": 1.63, "rev-vdW-DF2": 1.22, "r²SCAN+rVV10 with spin–orbit coupling": 1.56, "G₀W₀ from r²SCAN, on HSE06's structure": 3.04}, "valence_band_from_the_vacuum_eV": {"HSE06": -7.06, "screened hybrid": -7.5, "r²SCAN+rVV10": -6.71, "rev-vdW-DF2": -6.52, "r²SCAN+rVV10 with spin–orbit coupling": -6.64}, "static_screening_length_in_r²SCAN+rVV10_Å": 101.8, "carriers_trapped_by_the_perfect_sheet": {"about": "In the same cells and methods, the sheet with no defect was searched for a pair of holes or of electrons that traps itself, from joined atoms and broken bonds, and in HSE06 for a single carrier, from a few distortions. A positive depth means that they are lower trapped than in the band, and a negative one that the state is metastable. No barrier to trapping was calculated, and none of this was checked against a measurement.", "states": [{"carriers": "two holes", "structure_in_HSE06": "Of the host's atoms, these have drawn together: S–S from 3.65 to 2.09 Å. Of the host's atoms, these have drawn apart: Hf–S from 2.55 to 3.66 Å (×2). The sheet bends by 0.2 Å across the cell.", "transition": "(+2/0)", "above_the_valence_band_eV": {"HSE06": -0.27, "screened hybrid": 0.06, "r²SCAN+rVV10": -0.7}}]}, "formation_energy_eV_per_formula_unit": {"HSE06": -5.32, "r²SCAN+rVV10": -5.21, "rev-vdW-DF2": -4.72}}, "formation_energy_when_neutral_eV": {"caution": "Some of these results are doubtful; see the notes after them.", "from graphite, N₂ gas and α-S": {"HSE06": 3.56, "r²SCAN+rVV10": 3.27, "rev-vdW-DF2": 2.99}, "on the two limits": "They are lower bounds, since a guest's own compounds with the host's elements may form first, which can raise them by several eV.", "Hf-rich, with C from graphite and N from N₂ gas": {"HSE06": 0.9, "r²SCAN+rVV10": 0.67, "rev-vdW-DF2": 0.64}, "S-rich, with C from graphite and N from N₂ gas": {"HSE06": 3.56, "r²SCAN+rVV10": 3.27, "rev-vdW-DF2": 2.99}, "notes_on_the_results": {"caution": ["The defect overlaps its images, so this value depends on the cell's size. In r²SCAN+rVV10 it moves by +0.15 eV from Γ to the zone's boundary. In r²SCAN+rVV10 and rev-vdW-DF2 a carrier spreads over the cell, unlike in HSE06."]}}, "charge_with_the_Fermi_level_at_mid_gap": {"HSE06": "+1", "screened hybrid": "+1", "r²SCAN+rVV10": "+1", "rev-vdW-DF2": "+1"}, "charges_stable_within_the_gap": {"HSE06": [1, 0, -1], "screened hybrid": [1, 0, -1, -2]}, "charge_transition_levels": [{"transition": "(+1/0)", "caution": "Some of these results are doubtful; see the notes after them.", "from_the_vacuum_eV": {"HSE06": -5.21, "screened hybrid": -5.26, "r²SCAN+rVV10": -5.33, "rev-vdW-DF2": -5.53, "r²SCAN+rVV10 with spin–orbit coupling": -5.33}, "above_the_valence_band_eV": {"HSE06": 1.85, "screened hybrid": 2.24, "r²SCAN+rVV10": 1.38, "rev-vdW-DF2": 0.99, "r²SCAN+rVV10 with spin–orbit coupling": 1.32}, "below_the_conduction_band_eV": {"HSE06": 0.33, "screened hybrid": 0.82, "r²SCAN+rVV10": 0.25, "rev-vdW-DF2": 0.23, "r²SCAN+rVV10 with spin–orbit coupling": 0.25}, "notes_on_the_results": {"caution": ["In r²SCAN+rVV10, rev-vdW-DF2 and r²SCAN+rVV10 with spin–orbit coupling a carrier spreads over the cell, unlike in HSE06."]}}, {"transition": "(0/-1)", "caution": "Some of these results are doubtful; see the notes after them.", "from_the_vacuum_eV": {"HSE06": -5.16, "screened hybrid": -5.19, "r²SCAN+rVV10": -5.15, "rev-vdW-DF2": -5.2, "r²SCAN+rVV10 with spin–orbit coupling": -5.15}, "above_the_valence_band_eV": {"HSE06": 1.9, "screened hybrid": 2.3, "r²SCAN+rVV10": 1.56, "rev-vdW-DF2": 1.32, "r²SCAN+rVV10 with spin–orbit coupling": 1.49}, "below_the_conduction_band_eV": {"HSE06": 0.29, "screened hybrid": 0.75, "r²SCAN+rVV10": 0.07, "rev-vdW-DF2": -0.1, "r²SCAN+rVV10 with spin–orbit coupling": 0.07}, "notes_on_the_results": {"caution": ["In r²SCAN+rVV10, rev-vdW-DF2 and r²SCAN+rVV10 with spin–orbit coupling a carrier spreads over the cell, unlike in HSE06."]}}, {"transition": "(-1/-2)", "from_the_vacuum_eV": {"HSE06": -4.77, "screened hybrid": -4.83, "r²SCAN+rVV10": -4.82, "rev-vdW-DF2": -4.9, "r²SCAN+rVV10 with spin–orbit coupling": -4.81}, "above_the_valence_band_eV": {"HSE06": 2.29, "screened hybrid": 2.66, "r²SCAN+rVV10": 1.89, "rev-vdW-DF2": 1.62, "r²SCAN+rVV10 with spin–orbit coupling": 1.83}, "below_the_conduction_band_eV": {"HSE06": -0.11, "screened hybrid": 0.39, "r²SCAN+rVV10": -0.27, "rev-vdW-DF2": -0.39, "r²SCAN+rVV10 with spin–orbit coupling": -0.27}}], "agreement_of_the_methods": "HSE06, r²SCAN+rVV10 and rev-vdW-DF2 agree on the sign of the formation energy from the elements, and span 0.57 eV, or 16% of the largest. HSE06, screened hybrid, r²SCAN+rVV10 and rev-vdW-DF2 agree on its charge at mid-gap. From the vacuum, the 4 functionals' (+1/0) levels span 0.32 eV, or 15% of HSE06's gap. From the vacuum, the 4 functionals' (0/-1) levels span 0.05 eV, or 2% of HSE06's gap. From the vacuum, the 4 functionals' (-1/-2) levels span 0.13 eV, or 6% of HSE06's gap.", "states": [{"charge": 1, "method": "HSE06", "net_spin_μB": 0, "structure": "One C lies 0.19 Å inwards and 0.53 Å sideways from a site of S, with 1 N at 1.17 Å and 3 Hf at 2.32 and 2.86 (×2) Å. One N lies 0.05 Å outwards and 0.61 Å sideways from a site of S, with 1 C at 1.17 Å and 2 Hf at 2.50 Å.", "Bader_charges_e": ["C +0.73", "N -1.54"], "one_electron_levels_in_the_gap_eV": {"HSE06": [], "r²SCAN+rVV10 with spin–orbit coupling": []}, "charge_correction_eV": 0.48, "nearest_atoms": ["C -0.49 0.28 1.22", "N 0.49 -0.28 1.47", "Hf -2.08 1.20 -0.20", "Hf 1.94 1.10 -0.03", "Hf 0.02 -2.23 -0.03", "S -0.01 2.06 -1.38", "S 3.66 0.01 1.44", "S -1.79 -1.02 -1.38", "S 1.82 -3.17 1.44", "S -1.93 3.18 1.36", "S -3.72 0.08 1.36", "S 1.79 -1.04 -1.40", "S 1.77 3.13 1.44", "S -1.83 -3.10 1.44", "Hf 3.66 -2.11 0.00"]}, {"charge": 0, "method": "HSE06", "net_spin_μB": 1, "structure": "One C lies 0.25 Å inwards and 0.47 Å sideways from a site of S, with 1 N at 1.20 Å and 3 Hf at 2.23, 2.51 and 2.80 Å. One N lies 0.69 Å sideways from a site of S, with 1 C at 1.20 Å and 2 Hf at 2.35 and 2.37 Å.", "largest_moments_μB": ["Hf 0.22", "C 0.15", "Hf 0.14", "N 0.12", "S 0.07"], "Bader_charges_e": ["C +0.47", "N -1.52"], "one_electron_levels_in_the_gap_eV": {"HSE06": ["1.37: up, filled, 40% on Hf, 30% on S, 18% on C, 12% on N"], "r²SCAN+rVV10 with spin–orbit coupling": []}, "nearest_atoms": ["C -0.54 0.21 1.18", "N 0.54 -0.21 1.50", "Hf -2.07 1.10 -0.17", "Hf 1.88 1.11 0.09", "Hf -0.10 -2.00 0.07", "S 3.66 0.03 1.50", "S 1.76 -3.12 1.48", "S -0.03 2.07 -1.33", "S 1.74 -0.97 -1.36", "S -3.78 0.07 1.37", "S -1.92 -1.04 -1.50", "S -1.99 3.19 1.39", "S -1.94 -3.05 1.46", "S 1.72 3.19 1.52", "Hf 3.58 -2.07 0.04"], "next_states_found": [{"higher_by_eV": {"HSE06": 0.04}, "net_spin_μB": 1, "structure": "One C lies 0.21 Å inwards and 0.51 Å sideways from a site of S, with 1 N at 1.18 Å and 3 Hf at 2.28 and 2.79 (×2) Å. One N lies 0.05 Å outwards and 0.64 Å sideways from a site of S, with 1 C at 1.18 Å and 2 Hf at 2.46 Å."}, {"higher_by_eV": {"HSE06": 0.28}, "net_spin_μB": 1, "structure": "One C lies 0.64 Å outwards and 0.45 Å sideways from a site of S, with 1 N at 1.19 Å and 1 Hf at 2.77 Å. From it, that site's other neighbours are 2 Hf at 3.27 and 3.29 Å. One N lies 0.35 Å inwards and 0.19 Å sideways from a site of S, with 1 C at 1.19 Å and 3 Hf at 2.40, 2.42 and 2.69 Å."}]}, {"charge": -1, "method": "HSE06", "net_spin_μB": 0, "structure": "One C lies 0.36 Å inwards and 0.34 Å sideways from a site of S, with 1 N at 1.24 Å and 3 Hf at 2.15 and 2.38 (×2) Å. One N lies 0.85 Å sideways from a site of S, with 1 C at 1.24 Å and 2 Hf at 2.17 Å.", "Bader_charges_e": ["C +0.01", "N -1.47"], "one_electron_levels_in_the_gap_eV": {"HSE06": ["0.94: filled, 35% on Hf, 28% on S, 23% on C, 14% on N", "2.07: empty, 48% on Hf, 34% on S, 9% on C, 9% on N"], "r²SCAN+rVV10 with spin–orbit coupling": ["0.87 (×2): filled", "1.41 (×2): empty"]}, "charge_correction_eV": 0.46, "nearest_atoms": ["C -0.51 0.30 1.13", "N 0.51 -0.30 1.50", "Hf -2.02 1.16 -0.13", "Hf -0.26 -1.91 0.28", "Hf 1.53 1.18 0.28", "S 1.58 -0.91 -1.27", "S 1.67 -3.13 1.56", "S 3.54 0.12 1.57", "S -0.13 2.24 -1.43", "S -2.00 -1.01 -1.43", "S -3.89 0.17 1.40", "S -2.09 3.28 1.40", "Hf 3.40 -1.96 0.10", "S 1.56 3.36 1.55", "S -2.12 -3.03 1.55"], "next_states_found": [{"higher_by_eV": {"HSE06": 0.14}, "net_spin_μB": 2, "structure": "One C lies 0.29 Å inwards and 0.33 Å sideways from a site of S, with 1 N at 1.23 Å and 3 Hf at 2.16 and 2.42 (×2) Å. One N lies 0.21 Å outwards and 0.78 Å sideways from a site of S, with 1 C at 1.23 Å and 2 Hf at 2.33 Å."}, {"higher_by_eV": {"HSE06": 0.29}, "net_spin_μB": 0, "structure": "One C lies 0.26 Å inwards and 0.16 Å sideways from a site of S, with 1 N at 1.22 Å and 3 Hf at 2.30 (×2) and 2.37 Å. One N lies 0.56 Å outwards and 0.74 Å sideways from a site of S, with 1 C at 1.22 Å and 1 Hf at 2.22 Å."}]}, {"charge": -2, "method": "HSE06", "net_spin_μB": 1, "structure": "One C lies 0.36 Å inwards and 0.30 Å sideways from a site of S, with 1 N at 1.28 Å and 3 Hf at 2.07 and 2.27 (×2) Å. One N lies 0.12 Å outwards and 0.88 Å sideways from a site of S, with 1 C at 1.28 Å and 2 Hf at 2.17 Å. The sheet bends by 0.2 Å across the cell.", "largest_moments_μB": ["N 0.22", "Hf 0.18", "C 0.16", "Hf 0.10", "Hf 0.10"], "Bader_charges_e": ["C -0.34", "N -1.40"], "one_electron_levels_in_the_gap_eV": {"HSE06": ["0.78: up, filled, 36% on Hf, 25% on S, 23% on C, 16% on N", "1.17: up, filled, 36% on Hf, 24% on S, 21% on C, 18% on N", "0.92: down, filled, 37% on Hf, 24% on S, 23% on C, 16% on N", "2.16: down, empty, 51% on Hf, 36% on S, 7% on N, 6% on C"], "r²SCAN+rVV10 with spin–orbit coupling": ["0.72: filled", "0.83: filled", "1.00: filled", "1.49: empty"]}, "charge_correction_eV": 1.9, "nearest_atoms": ["C 0.00 -0.59 1.13", "N 0.00 0.59 1.63", "Hf 0.00 -2.26 -0.10", "Hf -1.70 0.67 0.30", "Hf 1.70 0.67 0.30", "S 1.87 2.98 1.57", "S -1.87 2.98 1.57", "S 0.00 1.80 -1.29", "S -1.91 -1.28 -1.44", "S 1.90 -1.28 -1.44", "S -1.81 -3.49 1.40", "S 1.81 -3.49 1.39", "Hf 0.00 3.86 0.13", "S -3.68 -0.35 1.56", "S 3.68 -0.35 1.56"]}], "lowest_neutral_shapes_of_the_search": [{"method": "r²SCAN+rVV10, roughly, in the small cell", "above_the_lowest_eV": 0.0, "net_spin_μB": 1, "structure": "One C lies 0.27 Å inwards and 0.44 Å sideways from a site of S, with 1 N at 1.20 Å and 3 Hf at 2.21, 2.50 and 2.75 Å. One N lies 0.72 Å sideways from a site of S, with 1 C at 1.20 Å and 2 Hf at 2.35 Å."}, {"method": "r²SCAN+rVV10, roughly, in the small cell", "above_the_lowest_eV": 0.26, "net_spin_μB": 1, "structure": "One C lies 0.55 Å outwards and 0.57 Å sideways from a site of S, with 1 N at 1.22 Å and 1 Hf at 2.44 Å. From it, that site's other neighbours are 2 Hf at 3.20 and 3.28 Å. One N lies 0.40 Å inwards and 0.18 Å sideways from a site of S, with 1 C at 1.22 Å and 3 Hf at 2.29, 2.39 and 2.45 Å."}], "run_times": ["r²SCAN+rVV10 single point in our DFT code (36 atoms): 14 s on 4 vCPUs (AMD EPYC).", "r²SCAN+rVV10 rough relaxations of the search, up to eight in turn, in our DFT code, 18 runs (37 atoms): 91 to 1,065 s each on 4 vCPUs (AMD EPYC 9755).", "relaxations with a learned potential, and not DFT (37 atoms): 4 s on one shared H100.", "r²SCAN+rVV10 single point in our DFT code, 6 runs (108 to 109 atoms): 45 to 305 s each on 16 vCPUs (AMD EPYC, AMD EPYC 9755, Intel Xeon 6975P-C).", "r²SCAN+rVV10 relaxation in our DFT code, 11 runs (109 atoms): 227 to 756 s each on 16 vCPUs (AMD EPYC 9755).", "HSE06 single point in our DFT code (108 atoms): 14 s on one H200.", "HSE06 relaxation in our DFT code, 15 runs (109 atoms): 17 to 61 s each on one H100.", "HSE06 search for a lower electronic state in our DFT code, 5 runs (109 atoms): 52 to 75 s each on one H100.", "r²SCAN+rVV10 search for a lower electronic state in our DFT code, 4 runs (109 atoms): 542 to 967 s each on 16 vCPUs (AMD EPYC 9755, Intel Xeon 6975P-C).", "screened hybrid single point in our DFT code (108 atoms): 819 s on 16 vCPUs (AMD EPYC).", "screened hybrid single point with a search for a lower electronic state in our DFT code, 4 runs (109 atoms): 74 to 178 s each on one H100.", "rev-vdW-DF2 single point in our DFT code (108 atoms): 36 s on 16 vCPUs (AMD EPYC).", "rev-vdW-DF2 relaxation with a search for a lower electronic state in our DFT code, 4 runs (109 atoms): 182 to 668 s each on 16 vCPUs (AMD EPYC 9755).", "r²SCAN+rVV10 spin–orbit single point in our DFT code (108 atoms): 107 s on 32 vCPUs (AMD EPYC).", "r²SCAN+rVV10 spin–orbit single point with a search for a lower electronic state in our DFT code, 4 runs (109 atoms): 26 to 50 s each on one H100."]}